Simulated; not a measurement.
{"formula": "Ti4Fe2Ga5", "space_group": "P2/m", "property": "relaxed structure and formation energy", "method": {"name": "r²SCAN", "program": "dft", "known_error": "On magnetic metals in our tests, it missed measured formation enthalpies by 0.08 eV per atom and volumes by 2% on average. Its competing phases and elements may have used any of our builds. Put on one zero, their energies agreed within 0.13 meV per atom in nine of ten, but about one magnetic run in fifty ended in another state."}, "notes": ["A learned potential took the relaxation's first steps, and DFT finished it. No distortion of lower symmetry was looked for, except any that an order of spins or orbitals brings, so the crystal may be unstable against one.", "The hull is built from a list of measured and predicted phases of these elements, in the same method. Most of those were relaxed by a learned potential and then loosely by DFT, which in a few left the potential's cell as it was.", "In our tests the cohesive energies of 22 transition metals missed by 0.4 eV per atom on average, and a compound carries its elements' errors in proportion.", "The states at the Fermi level are averaged over about 0.1 eV.", "A label such as Ti1 counts that element's sites, in the structure's order.", "The formation energy is relative to ω-Ti (lower in r²SCAN than its usual form), ferromagnetic bcc Fe and α-Ga.", "Our list of phases has no other structure of this formula, so none was compared.", "r²SCAN puts the magnetic metals Cr, Fe and Co too low in energy beside many of their compounds, so one that has been made can seem unstable, most of all where that element is among its competing phases. In our tests, the formation energies of CoSb, Co₂P, Zr₂Co, HfCo₂, FeGe, FeSi and Cr₃Si lay about 0.1 to 0.2 eV per atom above measured ones, but those of Pt's alloys with Cr or Fe (CrPt₃, FePt, FePt₃ and Fe₃Pt) lay about as far below.", "r²SCAN can give a metal moments that are too large, or that the real one lacks, and can choose the wrong order."], "structure": {"cell": {"a": 6.688, "b": 3.001, "c": 8.304, "beta": 94.98}, "sites": [["Ti", "2m", 0.276, 0, 0.5609], ["Ti", "2m", 0.3208, 0, 0.1429], ["Fe", "2n", 0.4261, 0.5, 0.3614], ["Ga", "1b", 0, 0.5, 0], ["Ga", "2n", 0.0455, 0.5, 0.3244], ["Ga", "2n", 0.3343, 0.5, 0.855]], "relaxed_in": "r²SCAN", "before_relaxation": {"source": "a calculated one from the Alexandria database", "space_group": "P2/m", "cell": {"a": 6.774, "b": 2.96, "c": 8.388, "beta": 94.01}, "sites": [["Ti", "2m", 0.2831, 0, 0.5597], ["Ti", "2m", 0.3181, 0, 0.1431], ["Fe", "2n", 0.4202, 0.5, 0.3569], ["Ga", "1b", 0, 0.5, 0], ["Ga", "2n", 0.0435, 0.5, 0.3277], ["Ga", "2n", 0.3362, 0.5, 0.8548]]}}, "values": {"formation_energy_eV_per_atom": -0.35, "energy_above_hull_meV_per_atom": 84, "cohesive_energy_eV_per_atom": 4.19, "band_gap_eV": 0.0, "states_at_fermi_level_per_eV_per_atom": 0.46, "unenhanced_sommerfeld_coefficient_mJ_per_K2_per_mol_of_atoms": 1.09, "density_g_per_cm3": 6.52, "volume_Å3_per_atom": 15.1, "magnetic_order": "ferromagnetic", "kind_of_order_is_decided_in_this_method": true, "net_moment_μB_per_formula_unit": 1.09, "dimensions_of_bonding": 3, "is_polar": false, "nearest_neighbours_Å": {"Ti–Fe": 2.41, "Fe–Ga": 2.51, "Ga–Ga": 2.63}, "neighbours": {"Ti1": "4 Fe (2 at 2.51 and 2 at 2.53 Å), 6 Ga (2 at 2.82, 2 at 2.85 and 2 at 2.86 Å) and 2 Ti at 3.00 Å", "Ti2": "2 Fe at 2.41 Å (77° apart), 8 Ga at 2.75 to 2.90 Å and 2 Ti at 3.00 Å", "Fe": "6 Ti (2 at 2.41, 2 at 2.51 and 2 at 2.53 Å), 1 Fe at 2.43 Å and 2 Ga at 2.51 and 2.54 Å", "Ga1": "6 Ga (2 at 2.63, 2 at 2.68 and 2 at 3.00 Å) and 4 Ti at 2.80 Å", "Ga2": "1 Fe at 2.54 Å, 5 Ga at 2.68 to 3.03 Å and 6 Ti (2 at 2.82, 2 at 2.85 and 2 at 2.90 Å)", "Ga3": "1 Fe at 2.51 Å, 5 Ga at 2.63 to 3.13 Å and 6 Ti (2 at 2.75, 2 at 2.83 and 2 at 2.86 Å)"}, "lowest_mixture_of_other_formulas": [{"formula": "Ti2Ga3", "space_group": "P4/m", "share_of_atoms": 0.657, "formation_energy_eV_per_atom": -0.507, "structure_is_from": "the Materials Project"}, {"formula": "Ti2Fe3Ga", "space_group": "P6_3/mmc", "share_of_atoms": 0.303, "formation_energy_eV_per_atom": -0.316, "structure_is_by_analogy": true}, {"formula": "Fe3Ga", "space_group": "Pm-3m", "share_of_atoms": 0.04, "formation_energy_eV_per_atom": -0.126, "structure_is_from": "the Materials Project"}], "energy_above_that_mixture_meV_per_atom": 84}, "run_times": {"relaxation_and_ground_state": ["The learned potential PET-OMat, first guess at the structure, which DFT may not use (11 atoms): 13 s on 4 vCPUs (AMD EPYC).", "r²SCAN single point, 2 runs (11 atoms): 15 s (192 k-points, light settings) and 19 s (60 k-points, spin-polarised) on 4 vCPUs (AMD EPYC).", "r²SCAN single point, 25 runs (spin-polarised): from 10 s (11 atoms, 216 k-points, light settings) to 2.3 min (44 atoms, 144 k-points) on 16 vCPUs, summing to 11 min.", "r²SCAN relaxation, 6 runs: from 15 s (11 atoms, 240 k-points, 6 steps) to 2.0 min (44 atoms, 60 k-points, spin-polarised, 6 steps) on 16 vCPUs, summing to 6.8 min.", "r²SCAN single point, 9 runs (spin-polarised, light settings): from 19 s (11 atoms, 160 k-points) to 7.4 min (22 atoms, 108 k-points) on 16 vCPUs (AMD EPYC), summing to 22 min.", "r²SCAN relaxation, with its SCF unconverged (11 atoms, 240 k-points, spin-polarised): 3.8 min on 16 vCPUs (AMD EPYC).", "r²SCAN relaxation (11 atoms, 240 k-points, spin-polarised, 3 steps): 7.2 min on 16 vCPUs (AMD EPYC).", "r²SCAN single point with band energies (11 atoms, 576 k-points, bands at 372 k-points, spin-polarised): 57 s on 16 vCPUs (AMD EPYC).", "Together these used 14 vCPU-hours."]}}